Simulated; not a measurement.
{"formula": "Cs3NaMnCl6", "space_group": "R-3c", "property": "electric field gradients and quadrupole couplings", "method": {"name": "r²SCAN+U+rVV10 (U = 1.7 eV on Mn)", "program": "dft", "known_error": "In our tests on 74 crystals, none a known magnet or with a U, 83 quadrupole couplings lay typically 10% from the measured ones, but small ones can be far off, and in four salts with nearly degenerate d orbitals Fe's Mössbauer splittings were mostly 1.6 to 3 times too large."}, "notes": ["The gradients are for atoms at rest. Vzz is the tensor's principal value of largest size. A coupling is the size of eQVzz/h, for the isotope's tabulated quadrupole moment Q (Stone, IAEA, INDC(NDS)-0833, 2021).", "The gradients are those of the magnetic state, whose order, uneven filling of the orbitals or slight distortion can give a site a gradient or an asymmetry that the structure's symmetry forbids. Where it makes a site's atoms differ, the largest is given. An NQR line leaves out the hyperfine field of that order, which would split it.", "The remaining notes are on the crystal's structure and ground state.", "In our tests on five chlorides and bromides, the gap in r²SCAN with a U was up to 1.5 eV too narrow.", "r²SCAN+U+rVV10 can choose the wrong magnetic order, or give one to a crystal that really has none."], "caution": "Some of these results are doubtful; see the notes after them.", "values": {"sites": {"Cs": {"Vzz_1e21_V_per_m2": 5.08, "asymmetry": 0.95, "isotope": "133Cs", "quadrupole_coupling_size_MHz": 0.421, "highest_NQR_line_MHz": 0.082}, "Na": {"Vzz_1e21_V_per_m2": -0.59, "asymmetry": 0.0, "isotope": "23Na", "quadrupole_coupling_size_MHz": 1.48, "highest_NQR_line_MHz": 0.74}, "Mn": {"Vzz_1e21_V_per_m2": -0.79, "asymmetry": 0.0, "isotope": "55Mn", "quadrupole_coupling_size_MHz": 6.29, "highest_NQR_line_MHz": 1.89}, "Cl": {"Vzz_1e21_V_per_m2": 4.6, "asymmetry": 0.21, "Vzz_axis": "towards a neighbouring Mn", "isotope": "35Cl", "quadrupole_coupling_size_MHz": 9.09, "highest_NQR_line_MHz": 4.58}}}, "structure": {"cell": {"a": 12.96, "c": 14.111}, "sites": [["Cs", "18e", 0.3755, 0, 0.25], ["Na", "6a", 0, 0, 0.25], ["Mn", "6b", 0, 0, 0], ["Cl", "36f", 0.0232, 0.1672, 0.389]], "relaxed_in": "r²SCAN+U+rVV10 (U = 1.7 eV on Mn)", "starting_structure": "a guess, made by putting other elements into another crystal's structure, and relaxing or resizing it with learned potentials"}, "ground_state": {"method": "r²SCAN+U+rVV10", "program": "dft", "energy_above_hull_meV_per_atom": 4, "magnetic_order": "antiferromagnetic", "kind_of_order_is_decided_in_this_method": false}, "notes_on_the_results": {"notes": ["By Löwdin's projections, Cl's p orbital along the axis of Vzz holds 1.82 electrons, and the two across it 1.87 each on average. These counts move charge from anions to cations, so they compare only between sites with like neighbours, and to about 0.03 electron. In our tests an imbalance of under 0.2 electron followed the gradient poorly.", "Where the asymmetry is near 1, Vzz's sign and axis say little.", "The remaining notes are on the crystal's structure and ground state.", "The magnetic order is undecided, since the lowest states are too close to rank with confidence. The spins lie 7.1 Å or more apart and hardly couple, so they would be paramagnetic at all but the lowest temperatures.", "The gap depends on the order: in r²SCAN+U+rVV10 and on the same k-points, another state, with a net moment of 5.0 μB per formula unit, has a gap that is 0.15 eV narrower."]}, "run_times": {"this_property": ["r²SCAN+U+rVV10 single point with electric field gradients (22 atoms, 54 k-points, spin-polarised): 45 s on 16 vCPUs (Intel Xeon).", "r²SCAN+U+rVV10 single point (22 atoms, 54 k-points, spin-polarised): 67 s on 16 vCPUs (Intel Xeon).", "Together these used 30 vCPU-minutes."]}}